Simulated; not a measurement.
{"formula": "Y5SiTe5", "space_group": "C2/m", "property": "relaxed structure and formation energy", "method": {"name": "r²SCAN+rVV10", "program": "dft", "known_error": "On compounds with a large volume per atom in our tests, it missed measured formation enthalpies by 0.06 eV per atom and volumes by 1.7% on average. Its competing phases and elements may have used one too. Put on one zero, their energies agreed within 0.13 meV per atom in nine of ten, but about one magnetic run in fifty ended in another state."}, "notes": ["A learned potential took the relaxation's first steps, and DFT finished it. No distortion of lower symmetry was looked for, except any that an order of spins or orbitals brings, so the crystal may be unstable against one.", "The values with spin–orbit coupling rest on a further run, with no atom moved. All the others leave it out.", "The hull is built from a list of measured and predicted phases of these elements, in the same method. Most of those were relaxed by a learned potential and then loosely by DFT, which in a few left the potential's cell as it was.", "In our tests the cohesive energies of 22 transition metals missed by 0.4 eV per atom on average, and a compound carries its elements' errors in proportion.", "The states at the Fermi level are averaged over about 0.1 eV.", "A label such as Y1 counts that element's sites, in the structure's order.", "The formation energy is relative to hcp Y (ferromagnetic in r²SCAN+rVV10, unlike the real metal; the moments lower that metal by about 40 meV per Y atom), diamond Si and trigonal Te.", "Our list of phases has no other structure of this formula, so none was compared."], "values": {"formation_energy_eV_per_atom": -1.562, "energy_above_hull_meV_per_atom": 0, "cohesive_energy_eV_per_atom": 5.11, "band_gap_eV": 0.0, "states_at_fermi_level_per_eV_per_atom": 0.22, "unenhanced_sommerfeld_coefficient_mJ_per_K2_per_mol_of_atoms": 0.53, "density_g_per_cm3": 5.48, "volume_Å3_per_atom": 30.6, "magnetic_order": "none", "formation_energy_with_spin_orbit_eV_per_atom": -1.555, "band_gap_with_spin_orbit_eV": 0.0, "states_at_fermi_level_with_spin_orbit_per_eV_per_atom": 0.22, "dimensions_of_bonding": 3, "is_polar": false, "nearest_neighbours_Å": {"Y–Si": 2.86, "Y–Te": 3.01}, "neighbours": {"Y1": "2 Si at 3.04 Å and 4 Te (2 at 3.07 and 2 at 3.08 Å)", "Y2 and Y3": "1 Si at 2.86 to 2.87 Å and 5 Te at 3.01 to 3.18 Å", "Si": "6 Y (2 at 2.86, 2 at 2.87 and 2 at 3.04 Å) [octahedron]", "Te1": "4 Y at 3.01 Å", "Te2": "5 Y (2 at 3.05, 2 at 3.07 and 1 at 3.11 Å)", "Te3": "5 Y at 3.05 to 3.18 Å"}, "lowest_mixture_of_other_formulas": [{"formula": "Y3SiTe2", "space_group": "Fddd", "share_of_atoms": 0.545, "formation_energy_eV_per_atom": -1.46, "structure_is_by_analogy": true}, {"formula": "Y2Te3", "space_group": "Fddd", "share_of_atoms": 0.455, "formation_energy_eV_per_atom": -1.685, "structure_is_from": "the Materials Project"}], "energy_above_that_mixture_meV_per_atom": 0}, "structure": {"cell": {"a": 13.628, "b": 6.086, "c": 8.569, "beta": 108.67}, "sites": [["Y", "2a", 0, 0, 0], ["Y", "4i", 0.3439, 0, 0.1594], ["Y", "4i", 0.3444, 0, 0.6831], ["Si", "2b", 0, 0.5, 0], ["Te", "2d", 0, 0.5, 0.5], ["Te", "4i", 0.1645, 0, 0.8256], ["Te", "4i", 0.1717, 0, 0.3364]], "relaxed_in": "r²SCAN+rVV10", "before_relaxation": {"source": "a calculated one from the Alexandria database", "space_group": "C2/m", "cell": {"a": 13.706, "b": 6.111, "c": 8.61, "beta": 108.69}, "sites": [["Y", "2a", 0, 0, 0], ["Y", "4i", 0.3441, 0, 0.1587], ["Y", "4i", 0.3449, 0, 0.6839], ["Si", "2b", 0, 0.5, 0], ["Te", "2d", 0, 0.5, 0.5], ["Te", "4i", 0.1641, 0, 0.8249], ["Te", "4i", 0.1722, 0, 0.336]]}}, "notes_on_the_results": {"notes": ["Through its 4 Te, Y1 shares edges with 2 Y, and corners with 12 Y (Y–Te–Y 86 to 179°). Through its 5 Te, Y2 shares edges with 6 Y, and corners with 7 Y (Y–Te–Y 83 to 180°). Through its 5 Te, Y3 shares edges with 5 Y, and corners with 9 Y (Y–Te–Y 83 to 180°). That count leaves out Si.", "The relaxed crystal is itself among the listed phases, one from Alexandria.", "No lower state came from starting with parallel spins."]}, "run_times": {"relaxation_and_ground_state": ["The learned potential PET-MAD, first guess at the structure, which DFT may not use (11 atoms): 11 s on 4 vCPUs (Intel Xeon).", "r²SCAN+rVV10 single point (11 atoms, 30 k-points, spin-polarised): 22 s on 4 vCPUs (AMD EPYC).", "r²SCAN+rVV10 single point, 4 runs (11 atoms): from 9 s (108 k-points, light settings) to 14 s (288 k-points) on 16 vCPUs (AMD EPYC), summing to 44 s.", "r²SCAN+rVV10 relaxation (11 atoms, 120 k-points, 6 steps): 17 s on 16 vCPUs (AMD EPYC).", "r²SCAN+rVV10 single point with band energies (11 atoms, 135 k-points, bands at 196 k-points): 16 s on 16 vCPUs (AMD EPYC).", "r²SCAN+rVV10 single point with density of states (11 atoms, 60 k-points, 480-point k-mesh for the density of states): 15 s on 16 vCPUs (AMD EPYC).", "r²SCAN+rVV10+SOC single point with density of states (11 atoms, 60 k-points, 480-point k-mesh for the density of states): 50 s on 16 vCPUs (AMD EPYC).", "Together these used 40 vCPU-minutes."]}}